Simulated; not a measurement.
{"formula": "Sr2LaTaO6", "space_group": "C2/m", "property": "relaxed structure and formation energy", "method": {"name": "r²SCAN", "program": "dft", "known_error": "On oxides and halides in our tests, it missed measured formation enthalpies by 0.07 eV per atom and volumes by 1% on average. Its competing phases and elements may have used any of our builds. Put on one zero, their energies agreed within 0.13 meV per atom in nine of ten, but about one magnetic run in fifty ended in another state."}, "notes": ["A learned potential took the relaxation's first steps, and DFT finished it. No distortion of lower symmetry was looked for, except any that an order of spins or orbitals brings, so the crystal may be unstable against one.", "The values with spin–orbit coupling rest on a further run, with no atom moved. All the others leave it out.", "The hull is built from a list of measured and predicted phases of these elements, in the same method. Most of those were relaxed by a learned potential and then loosely by DFT, which in a few left the potential's cell as it was.", "In our tests the cohesive energies of 22 transition metals missed by 0.4 eV per atom on average, and a compound carries its elements' errors in proportion.", "A label such as O1 counts that element's sites, in the structure's order.", "In a wide-gap oxide of Ti, V, Nb, Ta, Mo or W, the gap in r²SCAN is typically 0 to 15% below the measured edge of absorption, by our tests."], "structure": {"cell": {"a": 10.2, "b": 5.972, "c": 6.017, "beta": 124.05}, "sites": [["Sr", "4i", 0.2455, 0, 0.7243], ["La", "2a", 0, 0, 0], ["Ta", "2d", 0, 0.5, 0.5], ["O", "4i", 0.278, 0, 0.1702], ["O", "8j", 0.0625, 0.2662, 0.3388]], "relaxed_in": "r²SCAN", "before_relaxation": {"source": "a calculated one from the Alexandria database", "space_group": "C2/m", "cell": {"a": 10.276, "b": 6.022, "c": 6.042, "beta": 124}, "sites": [["Sr", "4i", 0.2458, 0, 0.7238], ["La", "2a", 0, 0, 0], ["Ta", "2d", 0, 0.5, 0.5], ["O", "4i", 0.2772, 0, 0.1699], ["O", "8j", 0.0621, 0.2658, 0.337]]}}, "values": {"formation_energy_eV_per_atom": -3.356, "energy_above_hull_meV_per_atom": 22, "cohesive_energy_eV_per_atom": 6.61, "band_gap_eV": 4.15, "gap_is_direct": false, "least_direct_gap_eV": 4.46, "density_g_per_cm3": 6.46, "volume_Å3_per_atom": 15.18, "magnetic_order": "none", "formation_energy_with_spin_orbit_eV_per_atom": -3.355, "band_gap_with_spin_orbit_eV": 4.12, "least_direct_gap_with_spin_orbit_eV": 4.37, "dimensions_of_bonding": 3, "is_polar": false, "nearest_neighbours_Å": {"Ta–O": 2.0, "La–O": 2.37, "Sr–O": 2.51}, "neighbours": {"Sr": "7 O (5 at 2.51 to 2.60 and 2 at 3.09 Å) [2 more O at 3.35 Å]", "La": "6 O (4 at 2.37 and 2 at 2.42 Å) [LaO₆ octahedron, angles 84 to 96°]", "Ta": "6 O (4 at 2.00 and 2 at 2.01 Å) [TaO₆ octahedron]", "O1": "1 Ta at 2.01 Å, 1 La at 2.42 Å and 3 Sr (1 at 2.51 and 2 at 3.09 Å)", "O2": "1 Ta at 2.00 Å, 1 La at 2.37 Å and 2 Sr at 2.56 and 2.60 Å"}, "shortest_distances_of_other_pairs_Å": {"Sr–Ta": 3.53, "Sr–La": 3.61}, "lowest_mixture_of_other_formulas": [{"formula": "Sr4Ta2O9", "space_group": "P2_1/c", "share_of_atoms": 0.75, "formation_energy_eV_per_atom": -3.276, "structure_is_from": "Alexandria"}, {"formula": "La2O3", "space_group": "P-3m1", "share_of_atoms": 0.25, "formation_energy_eV_per_atom": -3.683, "structure_is_from": "the Materials Project"}], "energy_above_that_mixture_meV_per_atom": 22}, "notes_on_the_results": {"notes": ["Through its 7 O, Sr shares edges with 4 Sr, 3 La and 3 Ta, and corners with 2 Sr, 1 La and 1 Ta. Through its 6 O, La shares edges with 6 Sr, and corners with 2 Sr and 6 Ta. Through its 6 O, Ta shares edges with 6 Sr, and corners with 2 Sr and 6 La.", "The formation energy is relative to fcc Sr (ferromagnetic in r²SCAN, unlike the real metal; the moments lower that metal by about 8 meV per Sr atom), double hcp La, bcc Ta and O₂ molecules.", "Another structure of this formula, one built by analogy with a form of Sr₂NdTaO₆, in space group P2_1/c, lies 16 meV per atom below the crystal. That structure has a formation energy of −3.372 eV per atom and 15.1 Å³ per atom, and is listed with 20 atoms in its primitive cell. On its own mesh of k-points, that structure's gap is 4.3 eV in r²SCAN.", "No moments survive from a start with parallel spins.", "The band gap is indirect, from the zone-boundary point k = (0, 0, 0.5) to Γ. The least direct gap lies at Γ. Here k is in the reciprocal axes of the conventional cell."]}, "run_times": {"relaxation_and_ground_state": ["The learned potential PET-MAD, first guess at the structure, which DFT may not use (10 atoms): 17 s on 4 vCPUs (AMD EPYC).", "r²SCAN single point, 3 runs (10 atoms): from 7 s (48 k-points) to 15 s (288 k-points) on 4 vCPUs (AMD EPYC), summing to 34 s.", "r²SCAN relaxation (10 atoms, 4×4×4 k-mesh, 5 steps): 12 s on 4 vCPUs (AMD EPYC).", "r²SCAN single point with band energies, 3 runs (10 atoms, 4×4×4 k-mesh): from 8 s (bands at 26 k-points) to 16 s (bands at 134 k-points) on 4 vCPUs (AMD EPYC), summing to 33 s.", "r²SCAN+SOC single point with band energies (10 atoms, 48 k-points, bands at 11 k-points): 9 s on 16 vCPUs (AMD EPYC).", "Together these used 8.8 vCPU-minutes."]}}